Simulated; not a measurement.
{"material": "NiSb with Ag on 5 of 10 Ni sites and Ga on 5 of 10 Sb sites", "family": "alloyed compounds of solder joints and wire bonds", "design": {"compound": "NiSb", "pad_additive": "Ag", "pad_percent": 50, "solder_additive": "Ga", "solder_percent": 50}, "formula": "NiAgSbGa", "started_from": "a measured structure of the plain compound (Acta Chemica Scandinavica 23, 2621, 1969; Crystallography Open Database 1538728)", "space_group_of_that_start": "P6_3/mmc", "method": "r²SCAN, at 0 K, with the cell and atoms relaxed and without spin–orbit coupling", "check_against_measurements": {"summary": "For plain compounds the change of volume passed its check against diffraction, where differences between two missed by 1.6 percentage points (root mean square, 106 crystals), or 2.1 for those of Fe and Co (19). So did an additive's effect on it in alloys without Fe or Co, missing by 0.8 in 10 series. The heat was compared with calorimetry on 52 crystals, and on 11 additions, whose effects it missed by 3.7 kJ for each mole of atoms, against a bar of 2.5, and the energy above rivals is unchecked.", "properties": {"change of volume": {"bar": "missed, with an error in an additive's effect of 1.01 percentage points in alloys with Fe or Co, the only ones that missed, against a bar of 1 and 1.7 for predicting no change", "least_change_taken_as_resolved": "2.2 percentage points"}, "heat of reaction": {"bar": "missed, with an error in a change of 11 kJ for each mole of atoms, against a bar of 8 and 27 for predicting no change", "least_change_taken_as_resolved": "11.1 kJ/mol of atoms"}}}, "warnings": "The compound is in the lowest of the ordered structures that were tried, which isn't always the one that is known, and it may form only when hot or under pressure. Most measured compounds of Cu, Ni, Fe and Co give out more heat than is calculated, so a positive heat needn't mean that one doesn't form. The rivals are the elements and a list of binary compounds, calculated in the same way, with no solid solutions or ternary compounds. Phonons aren't tested.", "volume_change_on_forming_from_the_solid_elements_percent": -6.9, "heat_of_formation_kJ_per_mole_of_atoms": -10.69, "energy_above_its_rivals_kJ_per_mole_of_atoms": 11.71, "rivals_lowest_mixture_by_shares_of_the_atoms": {"Ag": 0.25, "GaSb": 0.071, "Ni2Ga3": 0.357, "NiSb2": 0.321}, "largest_move_of_an_atom_on_relaxing_angstrom": 0.61, "largest_strain_of_the_cells_shape_percent": 2.4, "passes_the_test_of_stability": false, "test_of_stability": "On relaxing, no atom moves by over 0.6 Å and the cell's shape strains by at most 12%. The crystal also lies at most 5 kJ for each mole of atoms above its rivals, or, if the compound without additives already lies above its own rivals, at most 5 kJ more than that.", "volume_cubic_angstrom_per_atom": 18.293, "density_g_per_cm3": 8.125, "structure_before_relaxing": {"cell_angstrom": [[6.613, 0.0, 0.0], [-0.0, 6.9661, 0.0], [-0.4979, -3.483, 7.9814]], "symbols": ["Ag", "Ni", "Ga", "Ga", "Ag", "Ni", "Sb", "Ga", "Ag", "Ni", "Sb", "Sb", "Ag", "Ni", "Ga", "Sb", "Ag", "Ni", "Sb", "Ga"], "fractional_positions": [[0.8, 0.4, 0.8], [0.5, 0.5, 0.0], [0.45, 0.18333, 0.7], [0.15, 0.61667, 0.9], [0.6, 0.8, 0.6], [0.3, 0.9, 0.8], [0.25, 0.58333, 0.5], [0.95, 0.01667, 0.7], [0.0, 0.0, 0.0], [0.7, 0.1, 0.2], [0.65, 0.78333, 0.9], [0.35, 0.21667, 0.1], [0.4, 0.2, 0.4], [0.1, 0.3, 0.6], [0.05, 0.98333, 0.3], [0.75, 0.41667, 0.5], [0.2, 0.6, 0.2], [0.9, 0.7, 0.4], [0.85, 0.38333, 0.1], [0.55, 0.81667, 0.3]]}, "structure_after_relaxing": {"cell_angstrom": [[6.6715, 0.008, -0.0974], [0.0088, 6.8448, -0.0396], [-0.6252, -3.4674, 8.0411]], "symbols": ["Ag", "Ni", "Ga", "Ga", "Ag", "Ni", "Sb", "Ga", "Ag", "Ni", "Sb", "Sb", "Ag", "Ni", "Ga", "Sb", "Ag", "Ni", "Sb", "Ga"], "fractional_positions": [[0.78132, 0.34113, 0.78098], [0.49924, 0.49828, 0.00206], [0.37965, 0.20564, 0.73738], [0.20156, 0.59612, 0.86897], [0.61034, 0.86761, 0.60225], [0.30045, 0.89817, 0.79846], [0.22812, 0.59425, 0.51682], [1.01346, -0.00289, 0.65892], [0.01535, -0.04026, 0.01486], [0.69663, 0.10829, 0.20279], [0.62442, 0.78784, 0.91789], [0.37013, 0.21121, 0.08301], [0.3833, 0.14302, 0.39923], [0.09729, 0.31096, 0.6044], [-0.01842, 1.00944, 0.34597], [0.76636, 0.41325, 0.48655], [0.20859, 0.66872, 0.20434], [0.89751, 0.69705, 0.39821], [0.8363, 0.39107, 0.11337], [0.6084, 0.80108, 0.26353]]}, "additives_sites": "One ordered arrangement, the lowest that the learned potential PET-MAD found on relaxing candidates. It also gave the starting volume.", "run_times": ["search of arrangements with the learned potential PET-MAD (20 atoms): 126 s on 16 vCPUs (AMD EPYC).", "r²SCAN relaxation of the cell, 2 runs (20 atoms): 1,443 to 2,003 s each on 16 vCPUs (Intel Xeon).", "r²SCAN bands in the DFT code (20 atoms): 156 s on 16 vCPUs (AMD EPYC)."]}